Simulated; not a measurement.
{"formula": "Tl5AcSe4", "space_group": "C2/m", "property": "spin–orbit splittings at the band edges", "method": {"name": "r²SCAN with spin–orbit coupling", "program": "dft", "known_error": "In our tests on 11 semiconductors with no atom heavier than tellurium, r²SCAN's split-off energies were typically 5% under the measured ones (in Carrier and Wei, arXiv:cond-mat/0403409), while its gaps are usually too narrow, and its spin splittings have had only one test against measurement (Sakano et al., arXiv:1205.3005)."}, "notes": ["The bands, and so the gap, were made self-consistent with spin–orbit coupling, with no atom moved.", "The crystal has an inversion, which with time reversal keeps every level twofold, so no band's spins are split.", "Coordinates of k are in the reciprocal axes of the conventional cell.", "The remaining notes are on the crystal's structure and ground state.", "Without spin–orbit coupling, a narrow gap in r²SCAN+rVV10 of a compound of Sb, Te, Hg or Tl can be too wide as well as too narrow.", "With spin–orbit coupling a gap in r²SCAN+rVV10 is usually too narrow, so it needn't be nearer the real one than the gap without."], "structure": {"cell": {"a": 19.107, "b": 4.499, "c": 8.506, "beta": 118.01}, "sites": [["Tl", "2a", 0, 0, 0], ["Tl", "4i", 0.2859, 0, 0.1793], ["Tl", "4i", 0.3523, 0, 0.7155], ["Ac", "2c", 0, 0, 0.5], ["Se", "4i", 0.1687, 0, 0.5434], ["Se", "4i", 0.4478, 0, 0.2149]], "relaxed_in": "r²SCAN+rVV10", "starting_structure": "a calculated one from the Alexandria database"}, "values": {"r²SCAN_gap_without_the_coupling_eV": 0.82, "r²SCAN_gap_with_the_coupling_eV": 0.69, "valence_top_at": "zone-boundary point k = (1, 0, −0.5)", "conduction_bottom_at": "near k = (0.74, 0.41, −0.21)", "valence_spin_splitting_meV": 0, "valence_spin_splitting_coefficient_α_eV_Å": 0, "conduction_spin_splitting_meV": 0, "conduction_spin_splitting_coefficient_α_eV_Å": 0}, "ground_state": {"method": "r²SCAN+rVV10", "program": "dft", "energy_above_hull_meV_per_atom": 31, "magnetic_order": "none"}, "notes_on_the_results": {"notes": ["Without the coupling, neither edge is a threefold level that lies clear of the other bands, so no split-off energy is given."]}, "run_times": {"this_property": ["r²SCAN single point, 2 runs (10 atoms): 17 s (36 k-points) and 37 s (135 k-points) on 4 vCPUs (Intel Xeon).", "r²SCAN single point with band energies, 2 runs (10 atoms, 80 k-points): 16 s (bands at 50 k-points) and 25 s (bands at 114 k-points) on 16 vCPUs (Intel Xeon).", "r²SCAN single point with band energies, 2 runs (10 atoms, 80 k-points): 37 s (bands at 15 k-points) and 41 s (bands at 30 k-points) on 4 vCPUs (Intel Xeon).", "r²SCAN+SOC single point with band energies (10 atoms, 48 k-points, with a search for the band edges over many further k-points): 11 min on 16 vCPUs (Intel Xeon).", "Together these used 3.2 vCPU-hours."]}}